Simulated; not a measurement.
{"formula": "Cs3Ca2CdF9", "space_group": "P-3m1", "property": "Bader charges", "method": {"name": "r²SCAN, with Bader's analysis of the density", "program": "our DFT code", "known_error": "In our tests on over 100 crystals, our DFT code's and VASP's mean charges of an element differed by 0.01 e in the median, and by about 0.3 e at most, in perchlorates, where our DFT code's match a calculation with all the electrons."}, "notes": ["A Bader charge is not an oxidation state: in a salt it's usually smaller, and in an alloy it also counts how the atoms share the space.", "Our own script averages the atoms' charges, and gives any maximum of the density on a bond between two like atoms of a non-metal or metalloid to those atoms.", "The remaining notes are on the crystal's structure and ground state.", "The gap of a halide in r²SCAN is typically 25 to 35% too narrow, by our tests."], "values": {"mean_charges_e": {"Cs": 0.91, "Ca": 1.67, "Cd": 1.49, "F": -0.84}, "mean_basin_volumes_Å3": {"Cs": 32.2, "Ca": 11.5, "Cd": 14.0, "F": 15.6}}, "structure": {"cell": {"a": 6.367, "c": 7.8}, "sites": [["Cs", "1a", 0, 0, 0], ["Cs", "2d", "1/3", "2/3", 0.3362], ["Ca", "2d", "1/3", "2/3", 0.8336], ["Cd", "1b", 0, 0, 0.5], ["F", "3e", 0.5, 0, 0], ["F", "6i", 0.1661, 0.8339, 0.6661]], "relaxed_in": "r²SCAN", "starting_structure": "a calculated one from the Alexandria database"}, "ground_state": {"method": "r²SCAN", "program": "our DFT code", "energy_above_hull_meV_per_atom": 0, "magnetic_order": "none"}, "run_times": {"this_property": ["Our DFT code, r²SCAN single point with Bader charges (15 atoms, 144 k-points): 29 s on 4 vCPUs (Intel Xeon)."]}}